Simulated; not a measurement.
{"formula": "ScNiSb", "space_group": "F-43m", "property": "point defect", "of": {"defect": "Ni vacancy"}, "method": {"name": "r²SCAN supercell at one k-point, searched from several starting structures in PBEsol, corrected for its size, and set against HSE06's band edges", "program": "VASP 6.6.1, with our DFT code for the band edges and the permittivity, and pydefect 0.10.1 for the correction", "known_error": "This sort of defect wasn't checked systematically, but donors' levels deeper than 0.1 eV were 0.4 eV from measured ones on average, and anion vacancies' 0.6 eV; formation energies were 0.5 eV off for Schottky and Frenkel pairs, nearly all in halides, and a like calculation of neutral oxygen vacancies was 0.8 eV off."}, "notes": ["Charges from +2 to −2 were calculated, in a supercell of 48 atoms whose images lie 10.5 Å apart. There, at one mean-value k-point, away from Γ, VASP relaxed ten defect structures with PBEsol, and then, with r²SCAN, the best at each charge that the defect held. A relaxation stops, often at its first step in the second functional, once it is predicted to gain under 4 meV more in the first or 8 meV in the second, and that gain is counted. One that runs out of steps may have up to 50 meV left. The size correction (after Kumagai and Oba) uses a static permittivity of 21."], "caution": "The crystal's structure or ground state is in some doubt; see the notes after the results.", "values": {"host_band_gap_eV": 0.39, "stable_charges": [0], "transition_levels": [], "formation_energy_with_fermi_level_at_valence_band_top_eV": {"0": 0.34}, "formation_energy_with_fermi_level_in_mid_gap_eV": 0.34, "growth_for_these_energies": {"favours_the_defect": "most", "chemical_potentials_from_elements_at_0_K_eV": {"Ni": -0.72}, "in_equilibrium_with": ["solid ScSb from the Materials Project"]}, "opposite_growth": {"chemical_potentials_from_elements_at_0_K_eV": {"Ni": 0.0}, "in_equilibrium_with": ["elemental Ni"], "adds_to_formation_energy_eV": 0.72}}, "structure": {"cell": {"a": 6.077}, "sites": [["Sc", "4a", 0, 0, 0], ["Ni", "4c", 0.25, 0.25, 0.25], ["Sb", "4b", 0.5, 0.5, 0.5]], "relaxed_in": "r²SCAN", "starting_structure": "a calculated one from the Materials Project"}, "ground_state": {"method": "r²SCAN", "program": "our DFT code", "energy_above_hull_meV_per_atom": 0, "magnetic_order": "none"}, "notes_on_the_results": {"notes": ["Aligned by the mean electrostatic potential, HSE06's valence-band top lies 0.04 eV below r²SCAN's, and its conduction-band bottom 0.01 eV above r²SCAN's, whose gap is 0.34 eV with the supercell's settings. These values leave out spin–orbit coupling, which narrows the ground state's gap by 0.03 eV. Unless it is said below, a deep level stays put while those edges move, so its depth changes by that edge's shift.", "The defect is neutral at every Fermi level, with no level in the gap.", "At a charge of 0, its 4 nearest Sc (at first 2.63 Å away) move about 0.1 Å inwards, and its 4 nearest Sb (at first 2.63 Å away) move about 0.05 Å outwards.", "The remaining notes are on the crystal's structure and ground state.", "Without spin–orbit coupling, a narrow gap in r²SCAN of a compound of Sb, Te, Hg or Tl can be too wide as well as too narrow."]}, "run_times": {"this_property": ["Our DFT code, r²SCAN single point (3 atoms, 6×6×6 k-mesh): 3 s on 4 vCPUs (Intel Xeon Platinum 8488C).", "Our DFT code, HSE06 single point with band energies (3 atoms, 7×7×7 k-mesh, bands at 2 k-points): 16 s on 16 vCPUs (AMD EPYC).", "Our DFT code, r²SCAN single point with band energies (3 atoms, 7×7×7 k-mesh, bands at 4 k-points): 9 s on 4 vCPUs (AMD EPYC).", "Our DFT code, r²SCAN DFPT Γ-point phonons, permittivity and Born charges with their ground state (3 atoms, 7×7×7 k-mesh, further k-points of its own for the field's response): 14 s on 4 vCPUs (AMD EPYC).", "pydefect, finite-size charge corrections, 8 runs: 2 s each on 4 vCPUs (AMD EPYC), summing to 16 s.", "Its runs, timed or not, include those on the perfect crystal, and any on an element, but not those behind its hull of competing phases."]}}